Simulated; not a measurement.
{"formula": "Cd2GeAs4", "space_group": "Pnma", "property": "large polarons", "method": {"name": "r²SCAN, by Fröhlich's model and Feynman's solution of it, from the band masses, the Born charges and the vibrations at Γ", "program": "dft", "known_error": "In our tests on six simple semiconductors and halides, the electrons' coupling lay within 20% of the value that follows from measurements in five (listed by Devreese, arXiv:cond-mat/0004497) and was half of it in CuCl (whose measured phonon we took from memory), and holes, edges of d or f bands and compounds of Pb, Bi or Po weren't tested."}, "notes": ["Spin–orbit coupling is left out. Where an edge is made of the levels of As, other than s levels, it can change that carrier's mass severalfold, and the other values change with the mass.", "Masses are in electron masses, at the polar phonons' energy from each band edge, and α is the Fröhlich coupling. The model leaves out short-range forces, which can trap a carrier whatever its α.", "Here k is in the reciprocal vectors of the cell that is given."], "caution": "Some of these results are doubtful; see the notes after them.", "values": {"electron_frohlich_coupling": 0.186, "electron_polaron_binding_meV": 3.0, "electron_polaron_mass_m_e": 0.14, "hole_frohlich_coupling": 0.376, "hole_polaron_binding_meV": 6.2, "hole_polaron_mass_m_e": 0.55, "mean_longitudinal_polar_phonon_meV": 16}, "structure": {"cell": {"a": 7.292, "b": 7.466, "c": 12.738}, "sites": [["Cd", "8d", 0.0948, 0.021, 0.1298], ["Ge", "4c", 0.4184, 0.25, 0.9184], ["As", "4c", 0.0942, 0.25, 0.9622], ["As", "4c", 0.1103, 0.25, 0.4219], ["As", "8d", 0.0439, 0.5108, 0.6749]], "relaxed_in": "r²SCAN", "starting_structure": "a measured one from the Crystallography Open Database"}, "ground_state": {"method": "r²SCAN", "program": "dft", "energy_above_hull_meV_per_atom": 2, "magnetic_order": "none"}, "notes_on_the_results": {"notes": ["ε∞ is 13.88 and ε₀ is 18.0, and 1/ε∞ − 1/ε₀, as a mean over directions, is 0.0164. The longitudinal polar modes that screen most lie between 8 and 31 meV. One mean stands for them only roughly.", "Electrons, at a point near k = (0, 0, 0.36): the conductivity mass is 0.14, and α uses ⟨√m⟩² = 0.14. Summed over the polar modes, α is 0.19, and with a mean phonon of 16 meV the length √(ħ/2mω) is 40.5 Å. The polaron is bound by 3.0 meV, and its mass is 0.14.", "Holes, at Γ: the conductivity mass is 0.51, and α uses ⟨√m⟩² = 0.58. Summed over the polar modes, α is 0.38, and with a mean phonon of 16 meV the length √(ħ/2mω) is 20.0 Å. The polaron is bound by 6.2 meV, and its mass is 0.55. With the band's anisotropy, the coupling is taken to add to the polaron's mass as α = 0.44 would in a round band. By direction and band, the masses run from about 0.29 to 1.8 or more, so one mass stands for them only roughly.", "With so narrow a calculated gap, ε∞ and a light band's mass can be far off, and the polarons' values with them.", "The remaining notes are on the crystal's structure and ground state.", "In r²SCAN, a gap as narrow as this crystal's is often half the real one, or less."]}, "run_times": {"this_property": ["r²SCAN DFPT Γ-point phonons, permittivity and Born charges with their ground state (28 atoms, 75 k-points, 196-point k-mesh for the density and further k-points of its own for the field's response): 24 min on 16 vCPUs (AMD EPYC).", "r²SCAN single point with band energies, 4 runs (28 atoms, 36 k-points): from 15 s (bands at 7 k-points) to 63 s (bands at 106 k-points) on 16 vCPUs (AMD EPYC), summing to 2.3 min.", "r²SCAN single point with band energies (28 atoms, 36 k-points, bands at 1 k-point): 39 s on 4 vCPUs (AMD EPYC).", "Together these used 7.0 vCPU-hours."]}}